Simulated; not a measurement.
{"formula": "Bi2O3", "space_group": "Pccn", "property": "point defect", "of": {"defect": "N on O's site", "site": ["O", "8e", 0.1256, 0.0575, 0.8343]}, "method": {"name": "HSE06 supercell at one k-point, with the atoms held where r²SCAN left them after a search in PBEsol, and corrected for its size", "program": "VASP 6.6.1, with our DFT code for the band gap and the permittivities, and pydefect 0.10.1 for the correction", "known_error": "Only two deep acceptors' levels were checked, which were 0.06 and 0.13 eV deeper than measured."}, "notes": ["In such a compound of Bi, HSE06's gap may be too wide as well as too narrow, and the levels' depths err with it."], "caution": "Some of these results are doubtful; see the notes after them.", "structure": {"cell": {"a": 5.118, "b": 12.689, "c": 5.602}, "sites": [["Bi", "8e", 0.0418, 0.1261, 0.1823], ["O", "4c", 0.25, 0.25, 0.4902], ["O", "8e", 0.1256, 0.0575, 0.8343]], "relaxed_in": "r²SCAN", "starting_structure": "a measured one from the Crystallography Open Database"}, "values": {"host_band_gap_eV": 3.27, "stable_charges": null, "transition_levels": [{"charges": "+3/+2", "above_valence_band_eV": 1.34, "below_conduction_band_eV": 1.93}, {"charges": "+2/-1", "above_valence_band_eV": null, "below_conduction_band_eV": null}]}, "ground_state": {"method": "r²SCAN", "program": "our DFT code", "energy_above_hull_meV_per_atom": 0, "magnetic_order": "none"}, "notes_on_the_results": {"notes": ["Charges from +3 to −1 were calculated, in a supercell of 80 atoms whose images lie 11.2 Å apart. There, at one mean-value k-point, away from Γ, VASP relaxed 17 defect structures with PBEsol, and then, with r²SCAN, the best at each charge that the defect held. A relaxation stops, often at its first step in the second functional, once it is predicted to gain under 4 meV more in the first or 8 meV in the second, and that gain is counted. One that runs out of steps may have up to 50 meV left. The size correction (after Kumagai and Oba) uses a static permittivity of 15 to 63 by axis. Of two sites it is on the one that is lowest at a charge of −1, by 0.25 eV in PBEsol. Its other charges were started only there, and on another site its levels may differ.", "VASP then ran HSE06 on five of the defect's structures and on the perfect cell, with the atoms held. Those are the states that were stable in r²SCAN or might become so, and the hybrid hasn't tested any other charge. The valence-band top is the perfect cell's highest level, moved by r²SCAN's step from its k-point to the true top, and the gap of 3.3 eV is HSE06's by our DFT code. These values leave out spin–orbit coupling, which narrows the ground state's gap by 0.09 eV.", "The study in r²SCAN has these doubts. The closed shell at a charge of +1 came out unstable beside a stable open one, from whose structure it wasn't started. So a lower form or spin of it may have been missed, and its energy and levels aren't settled. That charge may be the lowest in mid-gap, so the energy there isn't settled. The hybrid ran only on its structures, so a level beside a charge of +1 isn't settled here either.", "As the Fermi level rises through the gap, the defect's charge seems to go from +3 to +2, then −1. (+3/+2) lies 1.34 eV above the valence-band top and 1.93 eV below the conduction-band bottom. (+2/−1) isn't settled, and came out 1.51 eV above the valence-band top and 1.76 eV below the conduction-band bottom. It takes more than one electron at once (negative U), and there the charge +1 lies 0.20 eV higher and 0 lies 0.27 eV higher.", "Counting from the valence-band top, the study from r²SCAN's energies, in the same gap, has (+3/+2) at 1.28 eV; (+2/−1) at 1.40 eV. Not all of that study's levels are settled.", "At a charge of −1, it has 3 Bi at 2.13 to 2.30 Å, where O had 3 Bi at 2.09 to 2.48 Å. At a charge of +2, with one unpaired electron and 66% of the atoms' spin on one N, it has 1 O at 1.35 Å and 2 Bi at 2.23 to 2.66 Å, where O had 3 Bi at 2.09 to 2.48 Å (of which 1 Bi is now 2.98 Å away), and one O atom has moved 1.7 Å towards the defect's site. At a charge of +3, with two unpaired electrons and 83% of the atoms' spin on one N and one O, it has 1 O at 1.26 Å, where O had 3 Bi at 2.09 to 2.48 Å (of which 3 Bi are now 2.32 to 3.25 Å away), and lies 0.3 Å off the site, and one O atom has moved 1.8 Å towards the defect's site.", "At a charge of +3, HSE06 leaves a force of 1.7 eV/Å, net of any in the perfect cell, on an atom, so that state might gain up to some tenths of an eV by relaxing.", "No charge more positive than +3 was calculated, though it may reach one, so a level may be missing. Each charge's spin was chosen in PBEsol, at a k-point that splits degenerate levels, so a higher one may be the true one. Only the nearest neighbours are listed, so longer bonds may be left out.", "Another form of this crystal is 3 meV per atom lower, so this one may be unstable to a distortion that this supercell can't hold.", "The remaining notes are on the crystal's structure and ground state.", "Without spin–orbit coupling, a wide gap in r²SCAN of an oxide of Bi is typically within about 10% of the measured edge of absorption."]}, "run_times": {"this_property": ["Our DFT code, r²SCAN single point (20 atoms, 24 k-points): 14 s on 4 vCPUs (AMD EPYC).", "Our DFT code, HSE06 single point (20 atoms, 24 k-points): 51 s on 16 vCPUs (AMD EPYC).", "Our DFT code, r²SCAN single point with band energies (20 atoms, 64 k-points, bands at 4 k-points): 18 s on 4 vCPUs (AMD EPYC).", "Our DFT code, r²SCAN DFPT Γ-point phonons, permittivity and Born charges with their ground state (20 atoms, 48 k-points, further k-points of its own for the field's response): 1.7 min on 16 vCPUs (AMD EPYC).", "Our DFT code, r²SCAN DFPT Γ-point phonons with their ground state (20 atoms, 168 k-points): 2.4 min on 16 vCPUs (AMD EPYC).", "pydefect, finite-size charge corrections, 22 runs: 2 to 4 s each on 4 vCPUs, summing to 58 s.", "Its runs, timed or not, include those on the perfect crystal, and the semilocal search for the defect's structures."]}}